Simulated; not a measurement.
{"formula": "NdCrAsO", "space_group": "P4/nmm", "property": "magnetic moments under pressure", "method": {"name": "r²SCAN, from cells of slightly less and more volume with the shape and atoms relaxed, at 0 K", "program": "our DFT code", "known_error": "In our tests of r²SCAN on three strongly magnetic metals, the net moment's fall with pressure was within 12% of the measured one in two of them, but three times too small in YFe₂, and in 29 crystals whose d ln m/d ln V was 1 or more, another meta-GGA found no magnetic order in half, and typically differed by a factor of two in the rest; none of those tests used our PAW files with 4f in the core."}, "notes": ["The remaining notes are on the crystal's structure and ground state.", "Nd is calculated as trivalent, with its 4f electrons held in the core, so their moment and levels are left out. Its PAW file is pslibrary's, regenerated with an added f projector that was set by agreement with VASP.", "r²SCAN can give a metal moments that are too large, or that the real one lacks, and can choose the wrong order.", "r²SCAN puts the magnetic metals Cr, Fe and Co too low in energy beside many of their compounds, so this crystal's energy above the hull may be too high."], "structure": {"origin_choice": 2, "cell": {"a": 4.017, "c": 8.993}, "sites": [["Nd", "2c", 0.25, 0.25, 0.3676], ["Cr", "2a", 0.75, 0.25, 0], ["As", "2c", 0.25, 0.25, 0.8296], ["O", "2b", 0.75, 0.25, 0.5]], "relaxed_in": "r²SCAN", "starting_structure": "a measured one from the Crystallography Open Database"}, "values": {"log_moment_slope_with_log_volume": 0.64, "hydrostatic_bulk_modulus_GPa": 80.9}, "ground_state": {"method": "r²SCAN", "program": "our DFT code", "energy_above_hull_meV_per_atom": 16, "magnetic_order_without_4f_moments": "antiferromagnetic"}, "notes_on_the_results": {"notes": ["With 2% less and more volume (steps of 0.02 in ln V), and the shape and atoms relaxed, in the same magnetic order, the pressure changes by +1.68 and −1.55 GPa, which is a bulk modulus of 80.9 GPa. Each 1% of volume changes a by 0.25% and c by 0.49%.", "The integral of the spin density's size, which is 0.91 μB per atom, changes by −1.32% when squeezed and by +1.24% when stretched, so d ln m/d ln V is 0.64."]}, "run_times": {"this_property": ["Our DFT code, r²SCAN relaxation in a fixed cell, 5 runs (16 atoms, 288 k-points, spin-polarised): from 32 s to 63 s (both of those: 3 steps) on 16 vCPUs (AMD EPYC), summing to 3.6 min."]}}